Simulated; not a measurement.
{"material": "amorphous Sb₃₄Te₃₆S₃₀", "family": "selector and phase-change alloys", "design": {"base": "Sb", "second": "S", "second_percent": 30, "third": "Te", "third_percent": 36, "fourth": null, "fourth_percent": 0}, "nominal_atomic_percent": {"S": 30.0, "Sb": 34.0, "Te": 36.0}, "method": "One cell of this glass, which learned potentials quenched from the melt and DFT then relaxed. One cell's values scatter about the glass's. The melts were cooled under a load, which was chosen to bring six trial glasses near their measured densities. So fast a quench leaves more disorder than a real glass has, and the composition may really crystallise or unmix. VASP then calculated the cells in r²SCAN+rVV10 at one k-point, without spin. A cell counts as relaxed if no force is over 0.15 eV/Å. A learned potential proposes how the ions follow a strain or a field, and directions in which it slides are pinned. That can leave one cell's modulus a fifth too high. The moduli are Voigt's averages, an upper bound. Neighbours are counted within 0.4 Å of the sum of their covalent radii but not across four-membered rings, and their means are over the atoms. The mean bond length averages each kind of bond's median. The formation energy is from the elements' crystals and molecules, whose runs had their own cutoff and k-meshes, with no correction. The electrons' responses are plain r²SCAN's. The spectrum is of independent electrons on a finer mesh, with the empty bands raised by HSE06's shift. Tauc's line is fitted where α is 100,000 to 400,000 per cm. The index is at 1550 nm, from that spectrum alone. The index leaves out the defects' absorption, below the Tauc gap or under 0.25 eV in r²SCAN. A nearly gapless cell's index can be a fifth from the others'.", "check_against_measurements": {"summary": "Against measurements on chalcogenide films and glasses, this method's mean error, and its root-mean-square error in a change, were: density 3% low and 4% (32 cases, and 1 with no value); Young's modulus 14% low and 20% (32 cases); index 7% high and 11% (18 cases); dielectric constant κ 4% high and 24% (8 cases, and 2 with no value); Tauc gap 22% low and 29% (27 cases). Over amorphous materials of all sorts, they were 1% high and 2% for 50 bond lengths, and 1% high and 13% for 53 coordination numbers. Between like materials the Tauc gap did no better than predicting no change. There were too few cases to judge dielectric constant κ. No formation energy or thermal conductivity was compared.", "properties": {"density": {"bar": "met", "least_change_taken_as_resolved": "10%"}, "Young's modulus": {"bar": "missed, with an error in a change of 20%, against a bar of 13% and 44% for predicting no change", "least_change_taken_as_resolved": "22%"}, "refractive index": {"bar": "missed, with an error in a change of 11%, against a bar of 3.5% and 22% for predicting no change", "least_change_taken_as_resolved": "13%"}, "mean bond length": {"bar": "missed, with an error in a change of 2.7% among films, against a bar of 2% and 22% for predicting no change", "least_change_taken_as_resolved": "4%"}, "mean coordination number": {"bar": "missed, with an error in a change of 13% (15% among films), against a bar of 10% and 69% for predicting no change", "least_change_taken_as_resolved": "17%"}}, "failed": {"Tauc gap, between like materials": "an error in a change of 29%, against a bar of 9% and 24% for predicting no change"}}, "atoms_in_the_cell": {"S": 30, "Sb": 34, "Te": 36}, "density_g_per_cm3": 5.118, "youngs_modulus_gpa": 20.114, "mean_coordination": 2.44, "mean_bond_length_angstrom": 2.679, "formation_energy_ev_per_atom": -0.087, "static_dielectric_constant": 33.39, "refractive_index": 3.824, "tauc_gap_ev": 0.84, "bulk_modulus_gpa": 17.355, "shear_modulus_gpa": 7.696, "electronic_dielectric_constant": 12.961, "hse06_gap_between_levels_at_gamma_ev": 1.088, "failures": [], "structure_from_the_learned_potential": {"cubic_cell_side_angstrom": 14.539, "positions_angstrom": {"S": [[10.781, 3.669, 10.703], [7.968, 6.48, 5.054], [4.592, 1.9, 11.551], [6.05, 1.738, 8.368], [13.618, 2.106, 3.017], [8.586, 11.193, 13.43], [5.031, 9.765, 4.227], [13.501, 8.959, 0.362], [7.377, 4.579, 10.883], [14.511, 12.743, 7.078], [2.374, 4.628, 11.379], [11.08, 13.048, 11.303], [7.664, 9.449, 2.148], [2.517, 9.189, 13.747], [7.843, 0.657, 5.234], [4.895, 6.321, 3.356], [11.062, 9.397, 11.73], [2.245, 12.954, 3.734], [13.788, 11.097, 3.914], [7.697, 12.106, 4.764], [13.989, 11.377, 10.341], [1.638, 6.579, 0.99], [1.954, 9.412, 2.923], [11.157, 10.894, 8.314], [4.399, 4.915, 6.602], [3.154, 8.475, 6.4], [14.383, 3.718, 13.487], [10.959, 11.024, 1.678], [12.474, 6.446, 11.756], [12.882, 5.471, 1.553]], "Sb": [[7.309, 6.236, 2.685], [0.929, 11.564, 2.152], [5.486, 6.961, 5.725], [13.807, 7.583, 2.421], [13.191, 3.782, 4.734], [3.495, 3.706, 4.596], [7.047, 3.748, 13.138], [10.383, 12.701, 0.006], [4.758, 12.347, 3.987], [4.614, 0.161, 9.783], [7.867, 9.593, 4.733], [1.88, 2.535, 12.614], [8.223, 2.34, 9.493], [10.148, 1.363, 6.074], [4.265, 3.803, 9.91], [13.144, 4.405, 10.609], [6.598, 2.714, 5.705], [1.616, 11.368, 12.953], [13.927, 14.305, 5.163], [12.955, 11.834, 12.542], [0.56, 4.319, 1.222], [12.397, 9.114, 9.57], [3.944, 7.644, 11.512], [9.429, 11.103, 11.089], [11.223, 1.338, 2.291], [1.584, 7.037, 7.639], [0.551, 7.618, 13.579], [12.438, 12.929, 8.985], [7.109, 12.54, 7.138], [4.21, 9.077, 1.997], [4.507, 9.495, 8.398], [9.725, 9.083, 0.854], [10.002, 5.928, 11.362], [0.942, 10.824, 5.697]], "Te": [[3.094, 13.189, 14.489], [9.712, 14.429, 8.432], [10.909, 7.648, 3.202], [10.745, 9.633, 5.069], [5.487, 6.921, 9.233], [10.964, 2.308, 14.061], [11.213, 13.575, 4.739], [13.284, 1.964, 6.925], [14.191, 14.375, 13.013], [3.072, 11.855, 10.612], [5.17, 11.648, 0.953], [2.811, 1.521, 6.263], [6.832, 0.586, 0.238], [5.751, 6.097, 14.198], [10.169, 3.857, 3.629], [0.435, 0.943, 10.422], [4.232, 12.46, 6.942], [8.387, 0.586, 12.434], [5.211, 0.74, 3.168], [8.623, 4.038, 7.252], [1.625, 8.488, 10.108], [2.715, 1.404, 2.224], [7.339, 9.78, 7.904], [8.634, 13.895, 1.921], [13.041, 13.77, 1.274], [10.5, 7.067, 8.481], [7.242, 8.122, 13.08], [12.668, 5.491, 7.946], [1.11, 5.274, 4.65], [13.955, 8.58, 6.629], [1.946, 2.974, 8.436], [7.522, 3.36, 2.936], [3.645, 3.409, 0.559], [9.532, 4.67, 14.27], [5.229, 10.199, 11.656], [6.65, 13.288, 11.117]]}}, "structure_relaxed_by_dft": {"cubic_cell_side_angstrom": 14.652, "positions_angstrom": {"S": [[10.831, 3.876, 10.754], [8.149, 6.689, 5.037], [4.522, 1.813, 11.674], [6.088, 1.724, 8.587], [13.493, 2.213, 2.943], [8.715, 11.34, 13.348], [5.087, 9.767, 4.438], [13.728, 8.992, 0.362], [7.431, 4.632, 11.032], [0.025, 12.943, 7.01], [2.43, 4.651, 11.548], [11.425, 13.34, 11.447], [7.769, 9.522, 2.352], [2.713, 9.165, 13.904], [7.821, 0.547, 5.441], [4.762, 6.299, 3.566], [11.155, 9.659, 11.655], [2.404, 12.876, 3.763], [13.99, 11.302, 3.886], [7.884, 12.113, 4.835], [14.176, 11.446, 10.353], [1.643, 6.555, 1.066], [1.957, 9.386, 3.05], [11.29, 11.167, 8.369], [4.111, 4.727, 6.814], [3.004, 8.19, 6.271], [14.434, 3.859, 13.593], [11.06, 11.259, 1.536], [12.512, 6.686, 11.735], [12.971, 5.561, 1.68]], "Sb": [[7.216, 6.275, 2.901], [1.064, 11.604, 2.091], [5.102, 6.877, 6.078], [14.081, 7.664, 2.451], [13.111, 3.9, 4.686], [3.348, 3.604, 4.689], [7.087, 3.905, 13.359], [10.192, 12.905, 14.553], [4.965, 12.317, 4.006], [4.54, 14.628, 9.871], [8.026, 9.535, 4.938], [1.824, 2.61, 12.855], [8.241, 2.495, 9.712], [10.206, 1.321, 6.174], [4.212, 3.645, 10.076], [13.175, 4.644, 10.577], [6.521, 2.566, 6.041], [1.753, 11.299, 13.032], [14.029, 14.465, 5.105], [13.17, 11.839, 12.536], [0.433, 4.311, 1.271], [12.479, 9.239, 9.506], [3.825, 7.498, 11.409], [9.666, 11.492, 10.954], [11.136, 1.361, 2.188], [1.365, 6.929, 7.581], [0.694, 7.651, 13.724], [12.656, 13.155, 9.051], [7.504, 12.783, 7.162], [4.241, 8.941, 2.266], [5.184, 9.674, 8.687], [9.796, 9.23, 0.992], [10.056, 6.135, 11.39], [1.046, 10.99, 5.649]], "Te": [[3.285, 13.083, 14.599], [10.006, 0.039, 8.689], [11.132, 7.839, 3.209], [10.895, 9.838, 5.049], [5.672, 6.912, 9.267], [10.818, 2.411, 14.099], [11.309, 13.713, 4.728], [13.319, 2.024, 6.826], [0.052, 14.273, 13.207], [2.977, 11.885, 10.56], [5.293, 11.494, 1.024], [2.855, 1.292, 6.347], [6.693, 0.66, 0.268], [5.658, 6.263, 14.12], [10.089, 3.708, 3.552], [0.426, 1.186, 10.326], [4.658, 12.62, 7.134], [8.244, 0.584, 12.535], [5.086, 0.711, 3.156], [8.544, 4.105, 7.365], [1.64, 8.53, 9.966], [2.64, 1.427, 2.114], [7.94, 9.97, 8.26], [8.419, 13.885, 1.895], [13.605, 13.932, 1.085], [10.483, 7.262, 8.444], [7.207, 8.351, 13.14], [12.667, 5.649, 7.924], [1.006, 5.248, 4.619], [14.053, 8.732, 6.579], [1.835, 2.772, 8.526], [7.361, 3.34, 3.149], [3.646, 3.419, 0.468], [9.597, 4.858, 14.371], [5.237, 10.078, 11.628], [6.662, 13.33, 11.143]]}}, "run_times": ["melt and quench on a learned NEP in LAMMPS, and an anneal on PET-MAD-S 1.6, 6 runs (100 atoms): 903 to 1,024 s each on 4 vCPUs (AMD EPYC).", "r²SCAN+rVV10 relaxation in VASP, 6 runs (100 atoms): 1,187 to 2,370 s each on 16 vCPUs (AMD EPYC, Intel Xeon).", "r²SCAN response to a field in VASP, with no result: 3,949 s on 16 vCPUs (Intel Xeon).", "r²SCAN+rVV10 elastic constants in VASP, 6 runs (100 atoms): 1,019 to 1,588 s each on 16 vCPUs (AMD EPYC, Intel Xeon).", "HSE06 levels in VASP, 4 runs (100 atoms): 169 to 286 s each on 16 vCPUs (AMD EPYC).", "r²SCAN optical spectrum in VASP, 4 runs (100 atoms): 655 to 987 s each on 16 vCPUs (AMD EPYC).", "r²SCAN response to a field in VASP, 3 runs (100 atoms): 1,729 to 3,019 s each on 16 vCPUs (AMD EPYC, Intel Xeon).", "r²SCAN+rVV10 force constants in VASP, 3 runs (100 atoms): 792 to 1,407 s each on 16 vCPUs (AMD EPYC)."]}